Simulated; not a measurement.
{"formula": "Bi4Si3O12", "space_group": "I-43d", "property": "the elastic constants, and the bulk, shear and Young's moduli", "method": {"name": "small strains, starting from the crystal as relaxed in r²SCAN+rVV10", "program": "our DFT code", "run_in": "r²SCAN+rVV10", "as_run": ["Our DFT code strained the relaxed crystal, in r²SCAN+rVV10."], "in_general": "The cell is strained slightly along each independent direction, its atoms are relaxed, and the elastic constants are read from the stresses, in the ground state's own method and magnetic order. The moduli are Hill's means for a dense polycrystal at 0 K. They say how a perfect crystal gives at first, and nothing of when it yields or breaks. Our DFT code, VASP or ABINIT gives the forces and stresses, and our own scripts fit the constants to them. Outside our DFT code they also relax the atoms, and they correct VASP's stress for its cutoff."}, "notes": ["Our DFT code strained the relaxed crystal, in r²SCAN+rVV10."], "values": {"bulk_modulus_in_GPa": 73, "shear_modulus_in_GPa": 58, "Young's_modulus_in_GPa": 137}, "structure": {"cell": {"a": 10.243}, "sites": [["Bi", "16c", 0.0816, 0.0816, 0.0816], ["Si", "12a", 0.375, 0, 0.25], ["O", "48e", 0.0375, 0.1187, 0.6903]], "relaxed_in": "r²SCAN+rVV10", "starting_structure": "a measured one from the Crystallography Open Database"}, "notes_on_the_results": {"notes": ["Elastic constants in GPa (atoms relaxed under strains of about 1%): C₁₁ = 157, C₁₂ = 31.5, C₄₄ = 54.9.", "A polycrystal, by Hill's mean: bulk modulus 73.3 GPa, shear modulus 57.9 GPa, Young's modulus 137 GPa, Poisson's ratio 0.19."]}, "run_times": {"this_calculation": ["Our DFT code, r²SCAN+rVV10 relaxation in a fixed cell for the elastic constants, 3 runs (38 atoms, 32 k-points): from 24 s (2 steps) to 2.3 min (8 steps) on 16 vCPUs (AMD EPYC), summing to 4.4 min."]}}